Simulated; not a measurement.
{"formula": "Ag2AuZn", "space_group": "I4/mmm", "property": "Mössbauer parameters", "of": {"nucleus": "197Au"}, "method": {"name": "r²SCAN", "program": "dft", "known_error": "Those of linear gold(I) were 11 to 38% too small, and those of square-planar gold(III) up to 1.9 mm/s off, most of all where the measured one is near zero."}, "notes": ["Spin–orbit coupling is left out, which can move the gradients at and beside Au. In our tests it moved some heavy elements' by next to nothing, and Bi's in Bi₂Se₃ by over half."], "values": {"sites": {"Au": {"isomer_shift_mm_per_s": null, "quadrupole_splitting_mm_per_s": 0.18, "Vzz_1e21_V_per_m2": 1.71, "asymmetry": 0, "Vzz_axis": "along c"}}}, "structure": {"cell": {"a": 4.234, "c": 14.684}, "sites": [["Ag", "4c", 0, 0.5, 0], ["Ag", "4e", 0, 0, 0.1315], ["Au", "4e", 0, 0, 0.3609], ["Zn", "4d", 0, 0.5, 0.25]], "relaxed_in": "r²SCAN", "starting_structure": "a calculated one from the Alexandria database"}, "ground_state": {"method": "r²SCAN", "program": "dft", "energy_above_hull_meV_per_atom": 11, "magnetic_order": "none"}, "notes_on_the_results": {"notes": ["The parameters are for atoms at rest. Velocities are for the γ ray of 77.3 keV. The splitting has the sign of eQVzz, for the ground level's tabulated quadrupole moment Q of +547 mb (Stone, IAEA, INDC(NDS)-0833, 2021).", "At Au the isomer shift comes out as +2.34 mm/s.", "At Au, a coarser mesh of k-points changes the quadrupole splitting by 0.03 mm/s.", "By Löwdin's projections in the DFT code, Au's d orbitals hold 9.78 electrons, and dxy + dx²−y² − (dxz + dyz)/2 − dz² is 0.00, with z along the axis of Vzz. These counts move charge from anions to cations, so they compare only between sites with like neighbours, and to about 0.03 electron. A positive imbalance makes Vzz more positive, but uneven p orbitals, which aren't counted, often outweigh it.", "The isomer shift is against a source in Pt, from the density at the nucleus by a straight line that is fitted to the measured shifts of 12 sites. It misses those by nearly a fifth of their range, so the shift isn't given as a value."]}, "run_times": {"this_property": ["r²SCAN single point with electric field gradients (8 atoms, 3,087 k-points): 64 s on 4 vCPUs (Intel Xeon).", "r²SCAN single point with electric field gradients on a coarser k-mesh as a check (8 atoms, 1,728 k-points): 31 s on 4 vCPUs (Intel Xeon).", "r²SCAN single point (8 atoms, 800 k-points): 34 s on 4 vCPUs (AMD EPYC).", "Together these used 8.6 vCPU-minutes."]}}